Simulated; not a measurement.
{"formula": "LaSbOTe2", "space_group": "P4/nmm", "property": "relaxed structure and formation energy", "method": {"name": "r²SCAN+rVV10", "program": "dft", "known_error": "On layered crystals in our tests, it missed measured formation enthalpies by 0.08 eV per atom and volumes by 1.9% on average. Its competing phases and elements may have used one too. Put on one zero, their energies agreed within 0.13 meV per atom in nine of ten, but about one magnetic run in fifty ended in another state."}, "notes": ["A learned potential took the relaxation's first steps, and DFT finished it. No distortion of lower symmetry was looked for, except any that an order of spins or orbitals brings, so the crystal may be unstable against one.", "The values with spin–orbit coupling rest on a further run, with no atom moved. All the others leave it out.", "The hull is built from a list of measured and predicted phases of these elements, in the same method. Most of those were relaxed by a learned potential and then loosely by DFT, which in a few left the potential's cell as it was.", "A label such as Te1 counts that element's sites, in the structure's order.", "The formation energy is relative to double hcp La, rhombohedral Sb, O₂ molecules and trigonal Te.", "Our list of phases has no other structure of this formula, so none was compared."], "caution": "Some of these results are doubtful; see the notes after them.", "values": {"formation_energy_eV_per_atom": -1.691, "energy_above_hull_meV_per_atom": 43, "cohesive_energy_eV_per_atom": 4.67, "band_gap_eV": 0.0, "states_at_fermi_level_per_eV_per_atom": 0.017, "unenhanced_sommerfeld_coefficient_mJ_per_K2_per_mol_of_atoms": 0.04, "density_g_per_cm3": 6.33, "volume_Å3_per_atom": 27.92, "magnetic_order": "none", "formation_energy_with_spin_orbit_eV_per_atom": -1.688, "band_gap_with_spin_orbit_eV": 0.0, "states_at_fermi_level_with_spin_orbit_per_eV_per_atom": 0.015, "dimensions_of_bonding": 2, "is_polar": false, "nearest_neighbours_Å": {"La–O": 2.42, "Sb–Te": 2.76}, "neighbours": {"La": "4 O at 2.42 Å and 4 Te at 3.47 Å [1 more Te at 4.08 Å]", "Sb": "5 Te (1 at 2.76 and 4 at 3.04 Å) [SbTe₅ square pyramid]", "O": "4 La at 2.42 Å", "Te1": "4 Sb at 3.04 Å", "Te2": "1 Sb at 2.76 Å and 4 La at 3.47 Å"}, "shortest_distances_of_other_pairs_Å": {"La–La": 3.79}, "lowest_mixture_of_other_formulas": [{"formula": "Sb2Te3", "space_group": "R-3m", "share_of_atoms": 0.5, "formation_energy_eV_per_atom": -0.128, "structure_is_from": "the Materials Project"}, {"formula": "La2O2Te", "space_group": "I4/mmm", "share_of_atoms": 0.5, "formation_energy_eV_per_atom": -3.34, "structure_is_from": "the Materials Project"}], "energy_above_that_mixture_meV_per_atom": 43}, "structure": {"origin_choice": 2, "cell": {"a": 4.238, "c": 15.546}, "sites": [["La", "2c", 0.25, 0.25, 0.0748], ["Sb", "2c", 0.25, 0.25, 0.6348], ["O", "2a", 0.75, 0.25, 0], ["Te", "2c", 0.25, 0.25, 0.3985], ["Te", "2c", 0.25, 0.25, 0.8124]], "relaxed_in": "r²SCAN+rVV10", "before_relaxation": {"source": "a calculated one from the Alexandria database", "space_group": "P4/nmm", "origin_choice": 2, "cell": {"a": 4.264, "c": 15.805}, "sites": [["La", "2c", 0.25, 0.25, 0.0736], ["Sb", "2c", 0.25, 0.25, 0.6355], ["O", "2a", 0.75, 0.25, 0], ["Te", "2c", 0.25, 0.25, 0.4019], ["Te", "2c", 0.25, 0.25, 0.8127]]}}, "notes_on_the_results": {"notes": ["The states at the Fermi level are averaged over about 0.1 eV. The mesh of k-points doesn't resolve so few, so they and the Sommerfeld coefficient are only rough.", "Through its 4 O and 4 Te, La shares faces with 4 La, edges with 4 La, and corners with 4 La and 4 Sb. Through its 5 Te, Sb shares edges with 4 Sb, and corners with 4 La and 4 Sb (Sb–Te–Sb 160°).", "The strongest bonds, judged by their lengths, form layers, and the shortest contact between those is Sb–Te at 3.67 Å.", "No lower state came from starting with parallel spins.", "Any gap is under 0.05 eV, as the valence and conduction bands touch or nearly do.", "With spin–orbit coupling any gap is at most 0.05 eV.", "Its bands, in r²SCAN+rVV10, touch or overlap only slightly, and that functional can close a real gap."]}, "run_times": {"relaxation_and_ground_state": ["The learned potential PET-MAD, first guess at the structure, which DFT may not use (10 atoms): 15 s on 4 vCPUs (AMD EPYC).", "r²SCAN+rVV10 single point, 5 runs (10 atoms): from 12 s (144 k-points, light settings) to 19 s (144 k-points, spin-polarised, light settings) on 4 vCPUs (AMD EPYC), summing to 82 s.", "r²SCAN+rVV10 relaxation (10 atoms, 64 k-points, 7 steps): 27 s on 4 vCPUs (AMD EPYC).", "r²SCAN+rVV10 relaxation, 2 runs (10 atoms): 12 s (324 k-points, 4 steps) and 17 s (243 k-points, 6 steps) on 16 vCPUs (AMD EPYC).", "r²SCAN+rVV10 single point with band energies, 4 runs (10 atoms, 243 k-points): from 8 s (bands at 26 k-points) to 18 s (bands at 292 k-points) on 16 vCPUs (AMD EPYC), summing to 48 s.", "r²SCAN+rVV10 single point with density of states (10 atoms, 98 k-points, 784-point k-mesh for the density of states): 12 s on 16 vCPUs (AMD EPYC).", "r²SCAN+rVV10+SOC single point with density of states (10 atoms, 98 k-points, 784-point k-mesh for the density of states): 2.3 min on 16 vCPUs (AMD EPYC).", "r²SCAN+rVV10+SOC single point with band energies (10 atoms, 98 k-points, bands at 14 k-points): 19 s on 16 vCPUs (AMD EPYC).", "Together these used 74 vCPU-minutes."]}}